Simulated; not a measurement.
{"formula": "TiO2", "space_group": "I4_1/amd", "property": "a dopant's or impurity's charge states, levels and formation energy", "of": {"defect": "interstitial Cr"}, "series": ["Guests between the atoms in TiO2 (I4_1/amd)", "Cr between the atoms in different crystals"], "results": {"r²SCAN": {"method": {"name": "r²SCAN supercell at one k-point, searched from several starting structures in PBEsol, corrected for its size, and set against HSE06's band edges", "program": "VASP 6.6.1 for the supercells and the alignment of the band edges, and our DFT code for the host's permittivities, gap in HSE06 and competing phases, with our own scripts for the search, the relaxations and the size correction", "known_error": "As it's run here, against 10 measured levels of interstitials (all in Si or Ge), this method was 0.08 eV off on average, or 7% of the gap (18% at worst), where guessing mid-gap is 27% off. Any that it didn't find in the gap (2) count as at its edge. That passed our mark. The tests of the method as it's run here weren't blind: the calculation, and our rules for which values count, were refined after results on those cases had been seen, though nothing was fitted to them. Formation energies were checked only for 8 interstitial 3d metals in Si, and were 0.43 eV (16%) from measured ones on average, and mostly too low.", "formation_energies": "They are VASP's, all lowered by 0.27 eV, which is our DFT code's difference from it on single points at a charge of +4, each with its own elements. That is because VASP's PAW files here are lighter. At a charge of +2 the shifted energy still lies about 0.17 eV below our DFT code's."}, "values": {"host_band_gap_in_HSE06_eV": 3.63, "stable_charges": [6, 5, 4, 3, 2, 1], "further_charges_may_be_stable": true, "transition_levels": [{"charges": "+6/+5", "above_valence_band_eV": 0.55, "below_conduction_band_eV": 3.08}, {"charges": "+5/+4", "above_valence_band_eV": 1.19, "below_conduction_band_eV": 2.45}, {"charges": "+4/+3", "above_valence_band_eV": 2.48, "below_conduction_band_eV": 1.15}, {"charges": "+3/+2", "above_valence_band_eV": 3.22, "below_conduction_band_eV": 0.41}, {"charges": "+2/+1", "above_valence_band_eV": null, "below_conduction_band_eV": null}], "formation_energy_with_fermi_level_at_valence_band_top_eV": {"+6": -13.71, "+5": -13.16, "+4": -11.98, "+3": -9.49, "+2": -6.27, "+1": null}, "formation_energy_with_fermi_level_in_mid_gap_eV": -4.71, "growth_for_these_energies": {"favours_the_defect": "most", "chemical_potentials_from_elements_at_0_K_eV": {"Cr": -0.15}, "in_equilibrium_with": ["solid Cr₂O₃ from the Materials Project", "solid Ti₅O₉"]}, "unpaired_electrons": {"+6": 0, "+5": 1, "+4": 2, "+3": 3, "+2": 4}, "capture_of_a_carrier": {"charge_before": 5, "captures": "electron", "zero_phonon_line_eV": 2.45, "relaxation_energy_eV": 0.89, "mean_phonon_energy_meV": 86, "huang_rhys_factor": 10.3, "classical_barrier_to_nonradiative_capture_eV": 0.68, "emission_peak_if_radiative_eV": 1.56, "emission_width_at_300_K_eV": 0.67}}, "bader_charges": {"method": "Bader's partition of r²SCAN's density in our DFT code, on VASP's structures and spins, in units of e. They are usually much smaller than formal charges.", "by_the_cell's_charge": {"+5": {"guest": 2.15, "nearest_neighbours": [{"element": "O", "count": 5, "mean_charge": -1.1, "in_the_perfect_crystal": -1.19}]}, "+4": {"guest": 2.0, "nearest_neighbours": [{"element": "O", "count": 5, "mean_charge": -1.18, "in_the_perfect_crystal": -1.19}]}, "+3": {"guest": 1.81, "nearest_neighbours": [{"element": "O", "count": 5, "mean_charge": -1.23, "in_the_perfect_crystal": -1.19}]}, "+2": {"guest": 1.51, "nearest_neighbours": [{"element": "O", "count": 5, "mean_charge": -1.26, "in_the_perfect_crystal": -1.19}]}}}, "second_code": {"method": "Our DFT code repeated the stable states in r²SCAN as single points on VASP's structures and spins, with its own PAW files and its own energies of the elements. It then searched each for a lower electronic state, with the spin free and the atoms held. The structures, the band edges, any change in a larger supercell and any hydrogen-like estimate are taken from the first calculation, so those aren't checked.", "levels_above_valence_band": {"(+6/+5)": {"VASP_eV": 0.55, "dft_eV": 0.61, "difference_as_percent_of_the_gap": 1.8}, "(+5/+4)": {"VASP_eV": 1.19, "dft_eV": 1.26, "difference_as_percent_of_the_gap": 2.0}, "(+4/+3)": {"VASP_eV": 2.48, "dft_eV": 2.56, "difference_as_percent_of_the_gap": 2.0}, "(+3/+2)": {"VASP_eV": 3.22, "dft_eV": 3.32, "difference_as_percent_of_the_gap": 2.6}}, "formation_energy_from_the_elements_in_mid_gap": {"VASP_eV": -4.59, "dft_eV": -4.86, "difference_as_percent": -5.9}, "search_by_charge": {"+6": "It found no state more than 0.05 eV lower.", "+5": "It found no state more than 0.05 eV lower.", "+4": "It found no state more than 0.05 eV lower.", "+3": "It found no state more than 0.05 eV lower.", "+2": "It found no state more than 0.05 eV lower."}}, "g0w0": {"method": "Our DFT code ran G₀W₀ from r²SCAN, without spin–orbit coupling, on the host's own cell, with a k-mesh of 4×4×4, and on the defect's closed shells, with the supercell's 72 sites and one k-point. A closed shell's quasiparticle gives the level with the atoms held, and our own code corrects that for the cell's size, taking its charge as a point. VASP's energy of the relaxation that follows is added where an electron leaves, and subtracted where one arrives. A level that takes several electrons at once is the mean of its steps. These levels weren't converged in the cell's size or checked against measurements, and a d or f level can depend strongly on the functional from which G₀W₀ starts.", "host's_gap_eV": 3.52, "levels": {"(+6/+5)": {"r²SCAN's_level_as_percent_of_HSE06's_gap": 15, "G₀W₀'s_level_above_its_valence_band_eV": 0.2, "as_percent_of_its_gap": 6, "steps": [{"from_charge": 6, "to_charge": 5, "G₀W₀'s_level_with_the_atoms_held_eV": 0.82}]}}}}, "HSE06": {"method": {"name": "HSE06 supercell at one k-point, with the atoms relaxed from where r²SCAN left them after a search in PBEsol, and corrected for its size", "program": "Our DFT code, after the semilocal runs in VASP 6.6.1, with our own scripts for the search, the relaxations and the size correction", "known_error": "As it's run here, against 9 measured levels of interstitials (all in Si or Ge), this method was 0.13 eV off on average, or 12% of the gap (28% at worst), where guessing mid-gap is 26% off. Any that it didn't find in the gap (2) count as at its edge. That missed our pass mark, since it lacked over a fifth of the levels. It gave no value for 1 more. The tests of the method as it's run here weren't blind: the calculation, and our rules for which values count, were refined after results on those cases had been seen, though nothing was fitted to them."}, "values": {"host_band_gap_eV": 3.67, "stable_charges": null, "transition_levels": [{"charges": "+6/+5", "above_valence_band_eV": 0.01, "below_conduction_band_eV": 3.67}, {"charges": "+5/+4", "above_valence_band_eV": 0.95, "below_conduction_band_eV": 2.72}, {"charges": "+4/+3", "above_valence_band_eV": 2.36, "below_conduction_band_eV": 1.31}, {"charges": "+3/+2", "above_valence_band_eV": 3.29, "below_conduction_band_eV": 0.38}, {"charges": "+2/+1", "above_valence_band_eV": null, "below_conduction_band_eV": null}, {"charges": "+1/0", "above_valence_band_eV": null, "below_conduction_band_eV": null}], "capture_of_a_carrier": {"charge_before": 3, "captures": "hole", "zero_phonon_line_eV": 2.36, "relaxation_energy_eV": 1.43, "mean_phonon_energy_meV": 69, "huang_rhys_factor": 20.8, "classical_barrier_to_nonradiative_capture_eV": 0.15, "emission_peak_if_radiative_eV": 0.93, "emission_width_at_300_K_eV": 0.79}}}, "DD-RSH-CAM": {"method": {"name": "DD-RSH-CAM supercell at one k-point, with the atoms relaxed from where r²SCAN left them after a search in PBEsol, and corrected for its size", "program": "Our DFT code, after the semilocal runs in VASP 6.6.1, with our own scripts for the search, the relaxations and the size correction", "known_error": "As it's run here, against 9 measured levels of interstitials (all in Si or Ge), this method was 0.23 eV off on average, or 20% of the gap (54% at worst), and mostly too high, where guessing mid-gap is 26% off. Any that it didn't find in the gap (2) count as at its edge. That missed our pass mark, since it lacked over a fifth of the levels. It gave no value for 1 more. The tests of the method as it's run here weren't blind: the calculation, and our rules for which values count, were refined after results on those cases had been seen, though nothing was fitted to them."}, "values": {"host_band_gap_eV": 4.66, "stable_charges": null, "transition_levels": [{"charges": "+5/+4", "above_valence_band_eV": 0.65, "below_conduction_band_eV": 4.01}, {"charges": "+4/+3", "above_valence_band_eV": 2.23, "below_conduction_band_eV": 2.43}, {"charges": "+3/+2", "above_valence_band_eV": 3.83, "below_conduction_band_eV": 0.83}, {"charges": "+2/+1", "above_valence_band_eV": null, "below_conduction_band_eV": null}, {"charges": "+1/0", "above_valence_band_eV": null, "below_conduction_band_eV": null}], "capture_of_a_carrier": {"charge_before": 4, "captures": "electron", "zero_phonon_line_eV": 2.43, "relaxation_energy_eV": 1.49, "mean_phonon_energy_meV": 84, "huang_rhys_factor": 17.8, "classical_barrier_to_nonradiative_capture_eV": 0.15, "emission_peak_if_radiative_eV": 0.95, "emission_width_at_300_K_eV": 0.86}}}}, "formation_energy_from_the_elements_in_mid_gap": {"about": "The guest comes from its element at 0 K, and any atom that it replaces returns to its own, so no compound limits their chemical potentials. The Fermi level is in the middle of HSE06's gap, and each method has its own lowest charge there. The elements have r²SCAN's structures and magnetic orders in each method, but for weak moments and moves worth under 0.05 eV, and any change that r²SCAN found in a larger supercell is added in each. Unless it's noted otherwise, the r²SCAN and rev-vdW-DF2 values are VASP's, shifted by our DFT code's difference from it on single points in r²SCAN. The HSE06 value comes from the same code and supercells as its levels, with no dispersion forces. The rev-vdW-DF2 value comes from single points in VASP on r²SCAN's structures and spins, at each charge within 0.5 eV of the lowest in r²SCAN. HSE06's and rev-vdW-DF2's formation energies haven't been checked against measurements. The shift of VASP's values is 0.27 eV downwards.", "r²SCAN": {"program": "VASP, shifted towards our DFT code", "charge": 4, "energy_eV": -4.86}, "HSE06": {"no_value": "It isn't settled in this method."}, "rev-vdW-DF2": {"program": "VASP, shifted towards our DFT code", "charge": 4, "energy_eV": -4.3}, "agreement": {"on_the_sign": "they agree", "spread_eV": 0.56, "spread_as_percent_of_the_mean_size": 12}}, "explaining_quantities": {"about": "These are for the first supercell, and the charges that came out stable, except those whose energy is only an estimate. Each functional relaxes from the last one's structure, and stops once it's predicted to gain under 8 meV more (16 in r²SCAN, after its first step), so distances may be a few hundredths of an Å off its own minimum, or still the last one's. One k-point can split bonds that should be equal, by as much as 6% for a soft centre in a narrow gap, and so a splitting of that size doesn't show a real distortion. A guest's move off its site may be false too. Orbitals are Kohn–Sham ones at the supercell's one k-point, which misses the band edges, and count from that functional's own valence-band top with no correction for the cell's charge, so they aren't transition levels. The nearest atoms needn't all be bonded.", "host_band_edges_on_r²SCAN's_structure_with_the_mean_potentials_aligned": {"r²SCAN": {"valence_band_top_eV": 0.0, "conduction_band_bottom_eV": 2.51}, "HSE06": {"valence_band_top_eV": -0.63, "conduction_band_bottom_eV": 3.0}}, "host_static_permittivity_in_r²SCAN_principal_values": [27.2, 58.1, 58.1], "r²SCAN": {"moments_and_shares": "within VASP's atomic spheres", "by_charge": {"+5": {"nearest_atoms_Å": {"O": [1.65, 1.78, 1.79, 1.83, 1.83]}, "largest_move_of_a_host_atom_Å": 0.66, "the_cell's_moment_μB": 1, "moment_on_the_guest_μB": 1.0, "highest_filled_orbital": {"eV": 0.12, "percent_on_the_guest": 62}, "lowest_empty_orbital": {"eV": 1.18, "percent_on_the_guest": 69}}, "+4": {"nearest_atoms_Å": {"O": [1.75, 1.79, 1.79, 1.91, 1.91]}, "the_cell's_moment_μB": 2, "moment_on_the_guest_μB": 1.79, "highest_filled_orbital": {"eV": 0.73, "percent_on_the_guest": 67}, "lowest_empty_orbital": {"eV": 2.51, "percent_on_the_guest": 55}}, "+3": {"nearest_atoms_Å": {"O": [1.9, 1.9, 1.91, 1.91, 1.92]}, "largest_move_of_a_host_atom_Å": 0.58, "the_cell's_moment_μB": 3, "moment_on_the_guest_μB": 2.46, "highest_filled_orbital": {"eV": 1.58, "percent_on_the_guest": 65}, "lowest_empty_orbital": {"eV": 2.92, "percent_on_the_guest": 1}}, "+2": {"nearest_atoms_Å": {"O": [1.93, 1.93, 1.96, 1.96, 2.29]}, "largest_move_of_a_host_atom_Å": 0.15, "the_cell's_moment_μB": 4, "moment_on_the_guest_μB": 3.05, "highest_filled_orbital": {"eV": 2.23, "percent_on_the_guest": 73}, "lowest_empty_orbital": {"eV": 2.93, "percent_on_the_guest": 1}}}}, "HSE06": {"moments_and_shares": "Hirshfeld's and Voronoi's, in our DFT code", "by_charge": {"+5": {"is_settled": false, "nearest_atoms_Å": {"O": [1.62, 1.77, 1.78, 1.82, 1.82]}, "largest_move_of_a_host_atom_Å": 0.7, "the_cell's_moment_μB": 1, "moment_on_the_guest_μB": 0.98, "highest_filled_orbital": {"eV": -0.11, "percent_on_the_guest": 0}, "lowest_empty_orbital": {"eV": 2.64, "percent_on_the_guest": 64}}, "+4": {"is_settled": false, "nearest_atoms_Å": {"O": [1.73, 1.79, 1.79, 1.9, 1.9]}, "largest_move_of_a_host_atom_Å": 0.65, "the_cell's_moment_μB": 2, "moment_on_the_guest_μB": 1.83, "highest_filled_orbital": {"eV": 0.19, "percent_on_the_guest": 46}, "lowest_empty_orbital": {"eV": 3.95, "percent_on_the_guest": 40}}, "+3": {"is_settled": false, "nearest_atoms_Å": {"O": [1.91, 1.91, 1.91, 1.91, 1.91]}, "largest_move_of_a_host_atom_Å": 0.61, "the_cell's_moment_μB": 3, "moment_on_the_guest_μB": 2.6, "highest_filled_orbital": {"eV": 1.2, "percent_on_the_guest": 52}, "lowest_empty_orbital": {"eV": 4.15, "percent_on_the_guest": 1}}, "+2": {"is_settled": false, "nearest_atoms_Å": {"O": [1.94, 1.94, 1.95, 1.95]}, "largest_move_of_a_host_atom_Å": 0.18, "the_cell's_moment_μB": 4, "moment_on_the_guest_μB": 3.39, "highest_filled_orbital": {"eV": 1.76, "percent_on_the_guest": 75}, "lowest_empty_orbital": {"eV": 4.13, "percent_on_the_guest": 1}}}}, "DD-RSH-CAM": {"moments_and_shares": "Hirshfeld's and Voronoi's, in our DFT code", "by_charge": {"+5": {"is_settled": false, "nearest_atoms_Å": {"O": [1.61, 1.77, 1.77, 1.82, 1.82]}, "largest_move_of_a_host_atom_Å": 0.72, "the_cell's_moment_μB": 1, "moment_on_the_guest_μB": 1.11, "highest_filled_orbital": {"eV": -0.11, "percent_on_the_guest": 0}, "lowest_empty_orbital": {"eV": 3.41, "percent_on_the_guest": 66}}, "+4": {"is_settled": false, "nearest_atoms_Å": {"O": [1.73, 1.78, 1.78, 1.89, 1.89]}, "largest_move_of_a_host_atom_Å": 0.68, "the_cell's_moment_μB": 2, "moment_on_the_guest_μB": 1.93, "highest_filled_orbital": {"eV": -0.07, "percent_on_the_guest": 0}, "lowest_empty_orbital": {"eV": 4.77, "percent_on_the_guest": 46}}, "+3": {"is_settled": false, "nearest_atoms_Å": {"O": [1.9, 1.9, 1.91, 1.91, 1.91]}, "the_cell's_moment_μB": 3, "moment_on_the_guest_μB": 2.68, "highest_filled_orbital": {"eV": 0.5, "percent_on_the_guest": 31}, "lowest_empty_orbital": {"eV": 5.13, "percent_on_the_guest": 0}}, "+2": {"is_settled": false, "nearest_atoms_Å": {"O": [1.95, 1.95, 1.95, 1.95]}, "largest_move_of_a_host_atom_Å": 0.19, "the_cell's_moment_μB": 4, "moment_on_the_guest_μB": 3.5, "highest_filled_orbital": {"eV": 1.44, "percent_on_the_guest": 75}, "lowest_empty_orbital": {"eV": 5.1, "percent_on_the_guest": 0}}}}}, "structure": {"host": {"relaxed_in": "r²SCAN", "relaxed_by": "our DFT code", "origin_choice": 2, "cell": {"a": 3.778, "c": 9.58}, "sites": [["Ti", "4a", 0, 0.75, 0.125], ["O", "8e", 0, 0.25, 0.0823]], "starting_structure": "a measured one from the Crystallography Open Database"}, "defect_in_r²SCAN": {"supercell_vectors_Å": [[0.0, 0.0, 9.58], [-7.555, 7.555, 0.0], [-9.444, -1.889, 4.79]], "the_16_nearest_atoms_from_the_guest_by_charge_Å": {"+6": [["O", 0.0, 0.0, -1.65], ["O", 0.0, 1.61, 0.64], ["O", 0.01, -1.62, 0.64], ["O", 1.77, -0.01, 0.18], ["O", -1.77, 0.0, 0.18], ["Ti", 2.13, -0.03, -2.0], ["Ti", -2.12, 0.02, -2.01], ["Ti", 2.08, 2.04, 0.39], ["Ti", -2.08, -2.06, 0.39], ["Ti", -2.09, 2.07, 0.41], ["Ti", 2.09, -2.08, 0.41], ["O", 1.98, 1.84, -1.52], ["O", -1.97, -1.85, -1.52], ["O", -2.01, 1.86, -1.52], ["O", 2.0, -1.88, -1.52], ["O", 0.0, -0.01, 3.16]], "+5": [["O", 0.0, 0.0, -1.65], ["O", 0.0, 1.63, 0.73], ["O", 0.01, -1.63, 0.73], ["O", -1.82, 0.0, 0.2], ["O", 1.82, -0.01, 0.2], ["Ti", 2.13, -0.03, -1.91], ["Ti", -2.13, 0.02, -1.92], ["Ti", 2.05, 2.02, 0.48], ["Ti", -2.04, -2.03, 0.48], ["Ti", 2.06, -2.05, 0.5], ["Ti", -2.06, 2.04, 0.5], ["O", 1.98, 1.86, -1.46], ["O", -1.98, -1.86, -1.46], ["O", -2.01, 1.88, -1.46], ["O", 2.01, -1.88, -1.46], ["O", 0.01, 0.0, 3.26]], "+4": [["O", 0.0, 0.0, -1.75], ["O", 0.0, 1.65, 0.71], ["O", 0.01, -1.65, 0.71], ["O", -1.9, 0.01, 0.09], ["O", 1.91, -0.01, 0.09], ["Ti", -2.06, 0.03, -1.97], ["Ti", 2.06, -0.03, -1.96], ["Ti", -2.05, -2.0, 0.42], ["Ti", 2.06, 1.99, 0.42], ["Ti", 2.06, -2.02, 0.43], ["Ti", -2.06, 2.02, 0.43], ["O", -1.96, -1.87, -1.53], ["O", 1.97, 1.88, -1.53], ["O", -1.99, 1.9, -1.53], ["O", 1.99, -1.9, -1.54], ["O", 0.01, 0.0, 3.19]], "+3": [["O", 0.0, 0.0, -1.9], ["O", 0.0, 1.8, 0.61], ["O", 0.0, -1.8, 0.61], ["O", -1.91, 0.0, 0.01], ["O", 1.92, -0.01, 0.01], ["Ti", 1.97, -0.03, -2.07], ["Ti", -1.97, 0.02, -2.08], ["Ti", -2.03, -2.0, 0.32], ["Ti", 2.03, 2.0, 0.32], ["Ti", -2.02, 2.02, 0.32], ["Ti", 2.03, -2.02, 0.33], ["O", 0.01, 0.0, 3.03], ["O", -1.96, -1.88, -1.64], ["O", 1.96, 1.88, -1.63], ["O", -1.98, 1.9, -1.64], ["O", 1.99, -1.9, -1.64]], "+2": [["O", 1.93, 0.0, 0.04], ["O", -1.93, 0.0, 0.04], ["O", 0.01, -1.81, 0.73], ["O", 0.0, 1.81, 0.73], ["O", 0.0, 0.0, -2.29], ["Ti", -1.98, -1.99, 0.4], ["Ti", 1.98, 1.99, 0.4], ["Ti", 1.97, 0.0, -2.05], ["Ti", -1.97, 0.0, -2.05], ["Ti", -2.0, 1.99, 0.4], ["Ti", 2.0, -1.99, 0.4], ["O", -1.91, -1.89, -1.58], ["O", 1.92, 1.89, -1.57], ["O", -1.93, 1.89, -1.58], ["O", 1.93, -1.88, -1.58], ["O", 0.01, 0.0, 3.22]]}}}, "notes": {"on all the methods": ["Charges from +6 to +2 were calculated, in a supercell of 72 atoms whose images lie 9.6 Å apart. There, at one mean-value k-point, away from Γ, VASP relaxed 95 defect structures with PBEsol, and then, with r²SCAN, the best at each charge that the defect held. A relaxation stops, often at its first step in the second functional, once it is predicted to gain under 4 meV more in the first or 8 meV in the second (16 after its first step), and that gain is counted. One that runs out of steps may have up to 50 meV left. The size correction (after Kumagai and Oba) uses a static permittivity of 27 to 58 by axis. Of the structures in PBEsol, 60 began from random places, at charges of +6, +5, +4, +3 and +2, and seven of these came to no usable end. Where PBEsol left other forms near the best there, the lowest few were relaxed in r²SCAN too. Last, four in PBEsol began from the best structure of a nearby charge. That stage found no clearly lower state that is counted.", "With r²SCAN, VASP also ran the states that are stable or nearly so in a larger supercell, of 144 atoms whose images lie 12.2 Å apart, but not every run there finished and came to rest. So they all keep the first cell's energies.", "Only its likeliest places and some random ones were calculated, so a lower one may have been missed.", "A guest that takes a host atom's site, and leaves that atom between the others, can count as this defect too, but the search often misses such forms. The values aren't compared with those of the two as separate defects, which may cost less.", "Only the nearest neighbours are listed, so longer bonds may be left out.", "Every value leaves out spin–orbit coupling, which in r²SCAN hardly changes the host's gap.", "The host was relaxed with its symmetry kept. On a coarser k-mesh that both codes took, VASP's gap with the supercell's PAW files differs from our DFT code's in HSE06 by −0.082 eV (−2.3%), and in DD-RSH-CAM by −0.095 eV (−2.1%). The conduction-band bottom is set by our DFT code's gap, so depths below it from VASP's cells would change by as much against VASP's own.", "DD-RSH-CAM's share of exact exchange comes from the electronic permittivity in r²SCAN, and wasn't made self-consistent. Fitted to the screening in the random-phase approximation on r²SCAN's bands, its inverse range is 1.39 Å⁻¹.", "The search can still miss a lower structure. In 91 settled defects of a random sample, twelve further random starting structures at each charge that they held lowered the least energy at some Fermi level by over 0.1 eV in 11, in r²SCAN's first supercell. The median of those falls was 0.4 eV (17% of the gap), and the largest 1.9 eV. Counting unstable charges too, 27 of 424 states fell by over 0.1 eV. This record's values include no such further random structures.", "To scale any error here, 0.1 eV is 2.8% of this crystal's gap in HSE06. The tests and other runs of ours that the methods' notes cite mostly used earlier builds of the programs."], "on r²SCAN": ["Aligned by the mean electrostatic potential, HSE06's valence-band top lies 0.63 eV below r²SCAN's, and its conduction-band bottom 0.49 eV above r²SCAN's, whose gap is 2.51 eV with the supercell's settings. Unless it is said below, a deep level stays put while those edges move, so its depth changes by that edge's shift.", "The level (+2/+1) isn't given: a further electron may well be held like the one before it, but this method can't show how deeply. It isn't known whether the defect can turn negative.", "At a charge of +4, with two unpaired electrons and 90% of the atoms' spin on one Cr, it has 5 O at 1.75 to 1.91 Å. At a charge of +3, with three unpaired electrons and 91% of the atoms' spin on one Cr, it has 5 O at 1.91 Å. At a charge of +2, with four unpaired electrons and 87% of the atoms' spin on one Cr, it has 5 O at 1.93 to 2.29 Å.", "From its element at 0 K, whatever else that would form, it costs 0.15 eV less.", "At a charge of +5 the defect can capture an electron from the conduction-band bottom, which frees 2.45 eV. The atoms then move, by 1.3 amu^½ Å in mass-weighted distance, and give 0.89 eV to phonons, so the emission peaks at 1.56 eV. Of that relaxation, 0.29 eV is the correction for the cell's size, mostly for the ions' polarisation beyond it. The motion and its forces are only those within the cell. By the forces that set off that motion, the phonons' mean energy is 86 meV, and so the Huang–Rhys factor is 10. That makes the band 0.65 eV wide at half its height in the cold, and 0.67 eV at 300 K. The two states' parabolas cross 0.68 eV up, which is the classical barrier to capture without light. Any error in HSE06's gap passes into these energies. Stiff modes rule the phonons' mean energy, so the Huang–Rhys factor is a lower bound. This isn't the light of a transition within Cr's own d or f shells, which wasn't calculated. In our tests of an earlier version of this method in GaN, emission peaks were 0.15 to 0.9 eV too low, or 4 to 26% of its gap.", "Where Cr has a partly filled d or f shell, its levels are less sure, since r²SCAN misplaces such a shell. At a charge of +6 the correction for the cell's size is 2.6 eV. It takes the charge as a point, and hasn't been tested here at so high a charge, so what rests on that state is less sure than usual.", "Whether a charge more negative than +1 is stable isn't known, since that turns on an energy that this method can't give.", "These numbers aren't settled, and are only for information. With the Fermi level at the valence-band top, the formation energy came out at −2.65 eV or less at a charge of +1 and 0.97 eV or less at 0. A bound isn't a run's energy, but that of the next charge with a weakly bound carrier added.", "O₂ is taken as no richer than at 1000 K and 1 bar, and all else is at 0 K. With the Fermi level less than 3.16 eV above the valence-band top its energy is below zero, so it would form until it had pushed the Fermi level back.", "The size correction reaches 2.6 eV, so the energy at a charge of +6 and +5 is less sure. The level (+6/+5) lies inside r²SCAN's own valence band, and would leave the gap if it moved with that edge to HSE06's. In such a compound of Ti, HSE06's gap may be too wide as well as too narrow, and the levels' depths err with it. The edges' error also passes into the formation energies of charged states, and of those with a shallow or localised carrier.", "The chemical potentials rest on energies at 0 K in r²SCAN, by our DFT code, of the elements, the host and any competing phases, each relaxed within its symmetry and searched for lower magnetic states in small cells. Those phases were picked from lists of known and predicted crystals by earlier calculations and learned potentials' estimates, so one may have been missed. Unmeasured cells that seem to be only the host with a little of the guest weren't counted."], "on HSE06": ["Our DFT code then relaxed the perfect cell and five of the defect's structures in HSE06, on the same lattice. The perfect cell's atoms moved by up to 0.01 Å, which gained 0.06 eV, and the defect's structures were given the same moves beforehand. The valence-band top and the gap of 3.67 eV are HSE06's by our DFT code for the crystal's own cell, whose atoms were relaxed likewise, but on a k-mesh and with its symmetry kept. That widened the gap by 0.04 eV.", "At each structure's end our DFT code searched for a lower electronic state, with the net spin free. The atoms were held in that search, so it can miss a state that is lower only once they have moved. For the states that count it found none more than 0.03 eV lower.", "As the Fermi level rises through the gap, the defect's charge seems to go from +6 to +5, then +4, then +3, then +2, then +1, then 0. (+6/+5) lies 0.01 eV above the valence-band top and 3.67 eV below the conduction-band bottom. (+5/+4) lies 0.95 eV above the valence-band top and 2.72 eV below the conduction-band bottom. (+4/+3) lies 2.36 eV above the valence-band top and 1.31 eV below the conduction-band bottom. (+3/+2) lies 3.29 eV above the valence-band top and 0.38 eV below the conduction-band bottom. (+2/+1) isn't settled: at a charge of +1, a further electron may well be held like the one before it, but this method can't show by how much. (+1/0) isn't settled: at a charge of +1, a further electron may well be held like the one before it, but this method can't show by how much. It isn't known whether the defect can turn negative.", "Not all of that study's levels are settled.", "At a charge of +3, with three unpaired electrons and 87% of the atoms' spin on one Cr, it has 5 O at 1.91 Å. At a charge of +2, with four unpaired electrons and 85% of the atoms' spin on one Cr, it has 4 O at 1.95 Å.", "The defect's own relaxation in HSE06 gained 0.12 eV at +6, 0.09 eV at +5, 0.06 eV at +4, 0.05 eV at +3 and 0.10 eV at +2.", "At a charge of +3 the defect can capture a hole from the valence-band top, which frees 2.36 eV. The atoms then move, by 2.1 amu^½ Å in mass-weighted distance, and give 1.43 eV to phonons, so the emission peaks at 0.93 eV. Of that relaxation, 0.40 eV is the correction for the cell's size, mostly for the ions' polarisation beyond it. The motion and its forces are only those within the cell. By the forces that set off that motion, the phonons' mean energy is 69 meV, and so the Huang–Rhys factor is 21. That makes the band 0.74 eV wide at half its height in the cold, and 0.79 eV at 300 K. The two states' parabolas cross 0.15 eV up, which is the classical barrier to capture without light. Any error in HSE06's gap passes into these energies. Stiff modes rule the phonons' mean energy, so the Huang–Rhys factor is a lower bound. This isn't the light of a transition within Cr's own d or f shells, which wasn't calculated. This hybrid's light, as it's calculated here, wasn't checked against measurement.", "Where Cr has a partly filled d or f shell, its levels are less sure, since its starting structures and spins come from semilocal functionals, and a hybrid too can misplace such a shell. That near the valence-band top, and at so high a charge, (+6/+5) may not lie in the gap at all, given the error of the correction for the cell's size. At a charge of +6 the correction for the cell's size is 1.1 eV. It takes the charge as a point, and hasn't been tested here at so high a charge, so what rests on that state is less sure than usual.", "In such a compound of Ti, HSE06's gap may be too wide as well as too narrow, and the levels' depths err with it."], "on DD-RSH-CAM": ["Our DFT code then relaxed the perfect cell and five of the defect's structures in DD-RSH-CAM, on the same lattice. The perfect cell's atoms moved by up to 0.02 Å, which gained 0.19 eV, and the defect's structures were given the same moves beforehand. The valence-band top and the gap of 4.66 eV are DD-RSH-CAM's by our DFT code for the crystal's own cell, whose atoms were relaxed likewise, but on a k-mesh and with its symmetry kept. That widened the gap by 0.09 eV. DD-RSH-CAM's share of exact exchange falls from 100% at short range to 17% at long range, which is the inverse of the crystal's electronic permittivity, and is half way between at 0.3 Å. Where a band edge is made of d levels whose shell isn't full, DD-RSH-CAM's gap can be far too wide: by 1 to 3 eV in the monoxides from MnO to NiO (Liu et al., 2020, J. Phys.: Condens. Matter 32, 015502). In our tests it is 0.7 eV too wide in TiO₂, whose shell is empty, and in LiCoO₂, whose cobalt has no moment, it is 6.5 eV where HSE06 gives 4.2.", "At each structure's end our DFT code searched for a lower electronic state, with the net spin free. The atoms were held in that search, so it can miss a state that is lower only once they have moved. For the states that count it found none more than 0.03 eV lower.", "As the Fermi level rises through the gap, the defect's charge seems to go from +5 to +4, then +3, then +2, then +1, then 0. (+5/+4) lies 0.65 eV above the valence-band top and 4.01 eV below the conduction-band bottom. (+4/+3) lies 2.23 eV above the valence-band top and 2.43 eV below the conduction-band bottom. (+3/+2) lies 3.83 eV above the valence-band top and 0.83 eV below the conduction-band bottom. (+2/+1) isn't settled: at a charge of +1, a further electron may well be held like the one before it, but this method can't show by how much. (+1/0) isn't settled: at a charge of +1, a further electron may well be held like the one before it, but this method can't show by how much. It isn't known whether the defect can turn negative.", "That puts (+6/+5) 3.08 eV, (+5/+4) 2.45 eV, (+4/+3) 1.15 eV and (+3/+2) 0.41 eV below HSE06's conduction-band bottom. Not all of that study's levels are settled.", "At a charge of +5, with one unpaired electron and 86% of the atoms' spin on one Cr, it has 5 O at 1.61 to 1.82 Å, and one O atom has moved 0.7 Å towards it. At a charge of +3, with three unpaired electrons and 89% of the atoms' spin on one Cr, it has 5 O at 1.90 Å. At a charge of +2, with four unpaired electrons and 88% of the atoms' spin on one Cr, it has 4 O at 1.95 Å.", "The defect's own relaxation in DD-RSH-CAM gained 0.32 eV at +6, 0.22 eV at +5, 0.13 eV at +4, 0.08 eV at +3 and 0.13 eV at +2.", "At a charge of +4 the defect can capture an electron from the conduction-band bottom, which frees 2.43 eV. The atoms then move, by 2.1 amu^½ Å in mass-weighted distance, and give 1.49 eV to phonons, so the emission peaks at 0.95 eV. Of that relaxation, 0.29 eV is the correction for the cell's size, mostly for the ions' polarisation beyond it. The motion and its forces are only those within the cell. By the forces that set off that motion, the phonons' mean energy is 84 meV, and so the Huang–Rhys factor is 18. That makes the band 0.83 eV wide at half its height in the cold, and 0.86 eV at 300 K. The two states' parabolas cross 0.15 eV up, which is the classical barrier to capture without light. Any error in DD-RSH-CAM's gap passes into these energies. Stiff modes rule the phonons' mean energy, so the Huang–Rhys factor is a lower bound. This isn't the light of a transition within Cr's own d or f shells, which wasn't calculated. This hybrid's light, as it's calculated here, wasn't checked against measurement.", "Where Cr has a partly filled d or f shell, its levels are less sure, since its starting structures and spins come from semilocal functionals, and a hybrid too can misplace such a shell. At a charge of +5 the correction for the cell's size is 0.9 eV. It takes the charge as a point, and hasn't been tested here at so high a charge, so what rests on that state is less sure than usual."]}, "run_times": ["HSE06 single point, with a search for lower states, in our DFT code, 2 runs (72 to 73 atoms): 349 to 581 s each on 8 vCPUs (AMD EPYC, Intel Xeon).", "HSE06 relaxation, with a search for lower states, in our DFT code, 6 runs (72 to 73 atoms): 170 to 1,385 s each on 8 vCPUs (AMD EPYC, Intel Xeon).", "HSE06 band edges of the host in our DFT code (6 atoms): 8 s on 16 vCPUs (AMD EPYC).", "HSE06 relaxation of the host's own cell in our DFT code (6 atoms): 70 s on 8 vCPUs (Intel Xeon).", "HSE06 band edges of the host in our DFT code (6 atoms): 18 s on 8 vCPUs (AMD EPYC).", "DD-RSH-CAM single point, with a search for lower states, in our DFT code, 2 runs (72 to 73 atoms): 396 to 954 s each on 8 vCPUs (AMD EPYC, Intel Xeon).", "DD-RSH-CAM relaxation, with a search for lower states, in our DFT code, 6 runs (72 to 73 atoms): 197 to 3,191 s each on 8 vCPUs (AMD EPYC, Intel Xeon).", "DD-RSH-CAM band edges of the host in our DFT code (6 atoms): 13 s on 16 vCPUs (AMD EPYC).", "DD-RSH-CAM relaxation of the host's own cell in our DFT code (6 atoms): 35 s on 8 vCPUs (AMD EPYC).", "DD-RSH-CAM band edges of the host in our DFT code (6 atoms): 32 s on 8 vCPUs (AMD EPYC).", "HSE06 single point of a reference in our DFT code (2 atoms): 29 s on 8 vCPUs (AMD EPYC).", "r²SCAN single point, with a search for lower states, in our DFT code, 6 runs (72 to 73 atoms): 30 to 370 s each on 8 vCPUs (AMD EPYC, Intel Xeon).", "r²SCAN single point of a reference in our DFT code (2 atoms): 8 s on 8 vCPUs (AMD EPYC).", "G₀W₀ of the host in our DFT code (6 atoms): 8 s on 16 vCPUs (AMD EPYC).", "G₀W₀ of a doped supercell in our DFT code (73 atoms): 59 s on 16 vCPUs (Intel Xeon)."]}